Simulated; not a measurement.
{"formula": "CsHgAsSe3", "space_group": "P2_1/c", "property": "orbital make-up of the electronic states", "method": {"name": "r²SCAN+rVV10, with Löwdin's projections of the states", "program": "our DFT code", "known_error": "In our tests on 61 crystals, our DFT code and VASP agreed within 0.05 eV on a centre and 1 point on a share nine times in ten, but another choice of orbitals often changes a share by 10 to 60% of itself, and typically moves a centre by 0.1 eV, or by 0.3 for an early metal's d and 0.7 for a metal's p."}, "notes": ["Our DFT code projects the states on free atoms' orbitals, made orthogonal by Löwdin's method, and our own script averages over energy, so counts and shares are approximate.", "A shell's centre is the mean energy of the middle 80% of its filled states, over all its element's atoms, and its marks are the means around their 10% and 90% points. Its count includes its share of the bonds, so a formally empty shell has one too.", "Energies are from the valence-band top, and states are counted down to −17 eV. A shell may have gaps between its marks, so its centre is a mean and needn't be a level. Weight in a distant band can pull a mark far out, and the centre too.", "The shares of the highest filled and the lowest empty state are means over any states that are degenerate with them. Those within 0.3 eV can differ, since a flatter band nearby can outweigh that state.", "The rest of the states lies in shells that aren't named, such as most elements' outer s, or in no orbital, as between the atoms. Most metals' empty p shells aren't projected on, so their neighbours' counts and shares take in part of that weight.", "The empty d shell of Cs isn't projected on, so the other atoms' shares take in part of that weight.", "These states are calculated without spin–orbit coupling, which would split Cs 5p, Hg 5d and Se 4p.", "The remaining notes are on the crystal's structure and ground state.", "The gap in r²SCAN+rVV10 is typically 20 to 30% too narrow, by our tests."], "structure": {"cell": {"a": 6.973, "b": 14.833, "c": 9.607, "beta": 129.58}, "sites": [["Cs", "4e", 0.051, 0.1893, 0.2037], ["Hg", "4e", 0.3532, 0.0398, 0.7507], ["As", "4e", 0.2413, 0.5492, 0.8503], ["Se", "4e", 0.1842, 0.0778, 0.9188], ["Se", "4e", 0.2613, 0.6147, 0.0874], ["Se", "4e", 0.4348, 0.6636, 0.8035]], "relaxed_in": "r²SCAN+rVV10", "starting_structure": "a measured one from the Crystallography Open Database"}, "values": {"filled_shells": {"Cs 5p": {"electrons_per_atom": 6.0, "centre_eV": -8.05, "lower_mark_eV": -8.1, "upper_mark_eV": -7.9}, "Hg 5d": {"electrons_per_atom": 9.9, "centre_eV": -6.47, "lower_mark_eV": -6.7, "upper_mark_eV": -5.6}, "As 4s": {"electrons_per_atom": 1.8, "centre_eV": -10.53, "lower_mark_eV": -14.3, "upper_mark_eV": -3.7}, "As 4p": {"electrons_per_atom": 3.0, "centre_eV": null, "lower_mark_eV": null, "upper_mark_eV": -1.2}, "Se 4p": {"electrons_per_atom": 4.7, "centre_eV": -1.98, "lower_mark_eV": -5.4, "upper_mark_eV": -0.4}}, "shares_within_0.3_eV_of_the_valence_band_top_percent": {"Se 4p": 81, "As 4p": 9, "As 4s": 4, "Hg 5d": 3, "the rest": 3}, "shares_within_0.3_eV_of_the_conduction_band_bottom_percent": {"Se 4p": 43, "As 4p": 18, "As 4s": 6, "Hg 5d": 1, "the rest": 31}, "shares_of_the_highest_filled_state_percent": {"Se 4p": 75, "As 4p": 14, "As 4s": 5, "Hg 5d": 3, "the rest": 4}, "shares_of_the_lowest_empty_state_percent": {"Se 4p": 44, "As 4p": 15, "As 4s": 6, "Hg 5d": 1, "the rest": 33}}, "ground_state": {"method": "r²SCAN+rVV10", "program": "our DFT code", "energy_above_hull_meV_per_atom": 0, "magnetic_order": "none"}, "notes_on_the_results": {"notes": ["Part of As 4p lies far down, among the s bands, which pull its lower mark down to −11.2 eV, and can pull its centre too, which comes out at −4.01 eV, so neither is given as a value.", "The highest energy at which Cs 5p holds most of the states is −7.89 eV, and the next band begins 1.15 eV above that."]}, "run_times": {"this_property": ["Our DFT code, r²SCAN+rVV10 single point with density of states (24 atoms, 48 k-points, 256-point k-mesh for the density of states): 2.7 min on 16 vCPUs (AMD EPYC)."]}}